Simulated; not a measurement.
{"formula": "YNiAl", "space_group": "P-62m", "property": "orbital make-up of the electronic states", "method": {"name": "r²SCAN, with Löwdin's projections of the states", "program": "our DFT code", "known_error": "In our tests on 61 crystals, our DFT code and VASP agreed within 0.05 eV on a centre and 1 point on a share nine times in ten, but another choice of orbitals often changes a share by 10 to 60% of itself, and typically moves a centre by 0.1 eV, or by 0.3 for an early metal's d and 0.7 for a metal's p."}, "notes": ["Our DFT code projects the states on free atoms' orbitals, made orthogonal by Löwdin's method, and our own script averages over energy, so counts and shares are approximate.", "A shell's centre is the mean energy of the middle 80% of its filled states, over all its element's atoms, and its marks are the means around their 10% and 90% points. Its count includes its share of the bonds, so a formally empty shell has one too.", "Energies are from the Fermi level, and states are counted down to −12 eV, or −17 for Y 4d and Al 3p. A shell may have gaps between its marks, so its centre is a mean and needn't be a level. Weight in a distant band can pull a mark far out, and the centre too.", "Densities of states are of both spins, and are converged to about 5%, except beside narrow peaks and in dips. Those at the Fermi level are averaged over about 0.1 eV, so beside a steep edge they take in its tail.", "The rest of the states lies in shells that aren't named, such as most elements' outer s, or in no orbital, as between the atoms. Most metals' empty p shells aren't projected on, so their neighbours' counts and shares take in part of that weight.", "The d shell of Y is wide enough to take in part of the neighbours' states, so its weight in the filled states and at the Fermi level can be too high.", "The remaining notes are on the crystal's structure and ground state.", "A real form can lie above another if it is made at high pressure or temperature. DFT can also misrank two forms, as r²SCAN puts rutile above anatase, and hcp Co above bcc."], "caution": "The crystal's structure or ground state is in some doubt; see the notes after the results.", "structure": {"cell": {"a": 7.017, "c": 3.809}, "sites": [["Y", "3f", 0.4181, 0, 0], ["Ni", "1a", 0, 0, 0], ["Ni", "2d", "1/3", "2/3", 0.5], ["Al", "3g", 0.7661, 0, 0.5]], "relaxed_in": "r²SCAN", "starting_structure": "a calculated one from the Materials Project"}, "values": {"filled_shells": {"Y 4d": {"electrons_per_atom": 2.2, "centre_eV": -2.2, "lower_mark_eV": -4.8, "upper_mark_eV": -0.3}, "Ni 3d": {"electrons_per_atom": 8.9, "centre_eV": -1.91, "lower_mark_eV": -2.7, "upper_mark_eV": -1.1}, "Al 3p": {"electrons_per_atom": 2.3, "centre_eV": -2.6, "lower_mark_eV": -5.7, "upper_mark_eV": -0.4}}, "states_at_the_fermi_level_per_eV_per_atom": 0.78, "mean_states_per_eV_per_atom_in_ranges_from_the_fermi_level": {"−1.5 to 0 eV": 0.71, "−0.3 to 0 eV": 0.71, "0 to 0.3 eV": 0.72, "0 to 1.5 eV": 0.49}, "shares_at_the_fermi_level_percent": {"Y 4d": 37, "Al 3p": 29, "Ni 3d": 22, "the rest": 12}, "states_at_the_fermi_level_per_eV_per_atom_of_its_element": {"Y 4d": 0.87, "Ni 3d": 0.5, "Al 3p": 0.67}}, "ground_state": {"method": "r²SCAN", "program": "our DFT code", "energy_above_hull_meV_per_atom": 8, "magnetic_order": "none"}, "notes_on_the_results": {"notes": ["Within 1.5 eV of the Fermi level the density of states, per eV and atom and averaged over about 0.1 eV, is highest (1.48) at the lower end of that range. Within 1.5 eV of the Fermi level it is lowest (0.32) at +0.95 eV.", "The remaining notes are on the crystal's structure and ground state.", "The crystal lies 8 meV per atom above another structure of this formula, one built by analogy with a form of YNiGa, in space group Pnma."]}, "run_times": {"this_property": ["Our DFT code, r²SCAN single point with density of states (9 atoms, 324 k-points, 2,057-point k-mesh for the density of states): 15 s on 16 vCPUs (AMD EPYC)."]}}